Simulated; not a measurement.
{"formula": "NiV2Te4", "space_group": "C2/m", "property": "a calculation that gave no result", "of": {"calculation": "the spins' linear response", "settings": {"transition": "Néel", "functional": "r2SCAN"}}, "method": {"name": "the spins' linear response, for the crystal as relaxed in r²SCAN", "program": "dft"}, "notes": ["The remaining notes are on the crystal's structure and ground state.", "r²SCAN can give a metal moments that are too large, or that the real one lacks, and can choose the wrong order."], "caution": "The crystal's structure or ground state is in some doubt; see the notes after the results.", "structure": {"cell": {"a": 13.9, "b": 3.936, "c": 6.697, "beta": 117.46}, "sites": [["Ni", "2a", 0, 0, 0], ["V", "4i", 0.2569, 0, 0.2994], ["Te", "4i", 0.108, 0, 0.444], ["Te", "4i", 0.3646, 0, 0.0226]], "relaxed_in": "r²SCAN", "starting_structure": "a calculated one from the Alexandria database"}, "ground_state": {"method": "r²SCAN", "program": "dft", "energy_above_hull_meV_per_atom": 52, "magnetic_order": "antiferromagnetic", "kind_of_order_is_decided_in_this_method": false}, "notes_on_the_results": {"notes": ["The calculation in r²SCAN gave no ordering temperature. The response couldn't be completed, as happens where a moment dies on the finer mesh or the state is unstable, so there are no values.", "The remaining notes are on the crystal's structure and ground state.", "The magnetic order is undecided, since the lowest states are too close to rank with confidence.", "In its magnetic order, a distortion shifts atoms by up to 0.03 Å, which is averaged out in the structure that is given."]}, "run_times": {"this_calculation": ["r²SCAN single point (14 atoms, 60 k-points, spin-polarised, light settings): 10 s on 16 vCPUs (AMD EPYC).", "r²SCAN single point with exchange couplings, stopped by an error (14 atoms, 320 k-points, spin-polarised): 5.7 min on 32 vCPUs (AMD EPYC).", "Together these used 3.1 vCPU-hours."]}}